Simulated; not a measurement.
{"material": "amorphous Si₀.₆Ti₀.₄O₂ on 4H-SiC", "family": "amorphous insulators on GaN and silicon carbide", "design": {"channel": "4H-SiC", "host": "Si", "guest": "Ti", "share": 0.4, "nitrogen": 0}, "what": "one periodic stack of amorphous Si₀.₆Ti₀.₄O₂ and 4H-SiC(0001), with two interfaces", "formula": "Ti14C120H24O82Si141", "method": "Quenched from the melt with the learned potential PET-MAD, and partly relaxed in r²SCAN with the channel's inner planes held. The barriers use this stack's line-up, HSE06 edges for the channel, and dielectric-dependent PBE0 edges for the vibrating glass. The channel is two mirrored halves, whose backs are capped with hydrogen and face each other across a gap.", "check_against_measurements": {"summary": "Barriers for holes were compared with 18 photoemission values from three groups, mostly of simple oxides on GaN. A change of insulator within one group's values was 0.63 eV off, against 1.03 eV for predicting no change, but among the metal oxides alone it was hardly better than predicting no change. Barriers for electrons failed the same check (1.6 eV off, no better than no change), and oxynitrides, the interface's own dipole and the other properties are unchecked.", "properties": {"barrier for holes": {"bar": "missed, with an error in a change of 0.63 eV, where 0.5 was allowed and predicting no change gives 1.03", "least_change_taken_as_resolved": "0.65 eV"}}, "failed": {"barrier for electrons": "an error in a change of 1.63 eV, against a bar of 0.50 and 1.60 for predicting no change"}}, "known_limit": "Against 12 measured cases on GaN and SiC, ten of this method's conduction edges were within about 0.8 eV, as often high as low. MgO's was about 3 eV too low, and that of an oxide of Al and Ti 1.5 eV too high. So a change in the barrier for electrons between insulators was no better than predicting none.", "caveats": ["By our own rule, a cell is partly crystallised if its cations' strongest Bragg peak is over half a perfect crystal's. Glassy ones have 0.15 to 0.4 of it, and some lie between.", "The hybrid's gaps of these glasses can miss those of real films by about 2 eV either way. Silica's is 9.9 eV against a measured 8.9 (Afanas'ev and Stesmans, 2000), and MgO's barriers on GaN are 2.3 eV for holes and 0.1 for electrons, against a measured 1.2 and 2.8 (Supardan and colleagues, 2019)."], "against_photoemission": "This very pair wasn't compared. In the check's SiO₂ on 4H-SiC, the insulator's conduction edge over the channel's valence edge is 0.13 eV above one group's measured value, and the barrier for holes is 0.88 eV above one group's measured value. This design may miss by another amount.", "quench_ps": 13.8, "partly_crystallised": false, "strongest_bragg_peak_of_the_cations": 0.244, "barriers_ev": {"electrons": 1.211, "holes": 2.716}, "r2scan_gap_at_one_k_point_ev": 2.36, "largest_force_left_ev_angstrom": 0.073, "structure_from_learned_potential": {"lattice_angstrom": [[9.228, 5.328, 0.0], [-9.228, 5.328, 0.0], [0.0, 0.0, 47.207]], "sites_fractional": [["Si", 0.0005, 0.503, 0.5796], ["Si", 0.1659, 0.8325, 0.5804], ["Si", 0.0016, 0.0041, 0.5801], ["Si", 0.1644, 0.3329, 0.5796], ["Si", 0.329, 0.668, 0.5788], ["Si", 0.3305, 0.1694, 0.5802], ["Si", 0.4962, 0.5078, 0.582], ["Si", 0.6634, 0.8321, 0.582], ["Si", 0.5019, 0.0059, 0.5809], ["Si", 0.6657, 0.3354, 0.5801], ["Si", 0.8338, 0.6704, 0.58], ["Si", 0.8285, 0.1694, 0.5813], ["C", 0.1647, 0.6685, 0.5654], ["C", 0.3328, 0.002, 0.5682], ["C", 0.1657, 0.1683, 0.5656], ["C", 0.3303, 0.5014, 0.5669], ["C", 0.4993, 0.836, 0.568], ["C", 0.4986, 0.339, 0.5687], ["C", 0.6652, 0.6684, 0.5675], ["C", 0.8307, 0.001, 0.5691], ["C", 0.6654, 0.1694, 0.566], ["C", 0.8327, 0.5022, 0.5675], ["C", 0.0011, 0.8367, 0.5674], ["C", 0.9972, 0.3336, 0.5677], ["Si", 0.1662, 0.667, 0.5264], ["Si", 0.3332, 0.0002, 0.5275], ["Si", 0.1665, 0.1668, 0.5266], ["Si", 0.3329, 0.4999, 0.527], ["Si", 0.5003, 0.8342, 0.5275], ["Si", 0.4997, 0.3347, 0.5278], ["Si", 0.6661, 0.6668, 0.5274], ["Si", 0.8325, 0.0, 0.5279], ["Si", 0.6665, 0.167, 0.5269], ["Si", 0.8332, 0.5002, 0.5272], ["Si", 0.0005, 0.8341, 0.5272], ["Si", 0.9992, 0.3331, 0.5273], ["C", 0.1667, 0.5, 0.514], ["C", 0.3333, 0.8333, 0.514], ["C", 0.1667, 1.0, 0.514], ["C", 0.3333, 0.3333, 0.514], ["C", 0.5, 0.6667, 0.514], ["C", 0.5, 0.1667, 0.514], ["C", 0.6667, 0.5, 0.514], ["C", 0.8333, 0.8333, 0.514], ["C", 0.6667, 1.0, 0.514], ["C", 0.8333, 0.3333, 0.514], ["C", 0.0, 0.6667, 0.514], ["C", 0.0, 0.1667, 0.514], ["Si", 0.1667, 0.5, 0.4738], ["Si", 0.3333, 0.8333, 0.4738], ["Si", 0.1667, 1.0, 0.4738], ["Si", 0.3333, 0.3333, 0.4738], ["Si", 0.5, 0.6667, 0.4738], ["Si", 0.5, 0.1667, 0.4738], ["Si", 0.6667, 0.5, 0.4738], ["Si", 0.8333, 0.8333, 0.4738], ["Si", 0.6667, 1.0, 0.4738], ["Si", 0.8333, 0.3333, 0.4738], ["Si", 0.0, 0.6667, 0.4738], ["Si", 0.0, 0.1667, 0.4738], ["C", 0.1667, 0.6667, 0.4605], ["C", 0.3333, 0.0, 0.4605], ["C", 0.1667, 0.1667, 0.4605], ["C", 0.3333, 0.5, 0.4605], ["C", 0.5, 0.8333, 0.4605], ["C", 0.5, 0.3333, 0.4605], ["C", 0.6667, 0.6667, 0.4605], ["C", 0.8333, 0.0, 0.4605], ["C", 0.6667, 0.1667, 0.4605], ["C", 0.8333, 0.5, 0.4605], ["C", 0.0, 0.8333, 0.4605], ["C", 0.0, 0.3333, 0.4605], ["Si", 0.1667, 0.6667, 0.4205], ["Si", 0.3333, 0.0, 0.4205], ["Si", 0.1667, 0.1667, 0.4205], ["Si", 0.3333, 0.5, 0.4205], ["Si", 0.5, 0.8333, 0.4205], ["Si", 0.5, 0.3333, 0.4205], ["Si", 0.6667, 0.6667, 0.4205], ["Si", 0.8333, 0.0, 0.4205], ["Si", 0.6667, 0.1667, 0.4205], ["Si", 0.8333, 0.5, 0.4205], ["Si", 0.0, 0.8333, 0.4205], ["Si", 0.0, 0.3333, 0.4205], ["C", 1.0, 0.5, 0.4073], ["C", 0.1667, 0.8333, 0.4073], ["C", 0.0, 0.0, 0.4073], ["C", 0.1667, 0.3333, 0.4073], ["C", 0.3333, 0.6667, 0.4073], ["C", 0.3333, 0.1667, 0.4073], ["C", 0.5, 0.5, 0.4073], ["C", 0.6667, 0.8333, 0.4073], ["C", 0.5, 1.0, 0.4073], ["C", 0.6667, 0.3333, 0.4073], ["C", 0.8333, 0.6667, 0.4073], ["C", 0.8333, 0.1667, 0.4073], ["Si", 1.0, 0.5, 0.3672], ["Si", 0.1667, 0.8333, 0.3672], ["Si", 0.0, 0.0, 0.3672], ["Si", 0.1667, 0.3333, 0.3672], ["Si", 0.3333, 0.6667, 0.3672], ["Si", 0.3333, 0.1667, 0.3672], ["Si", 0.5, 0.5, 0.3672], ["Si", 0.6667, 0.8333, 0.3672], ["Si", 0.5, 1.0, 0.3672], ["Si", 0.6667, 0.3333, 0.3672], ["Si", 0.8333, 0.6667, 0.3672], ["Si", 0.8333, 0.1667, 0.3672], ["C", 0.1667, 0.6667, 0.3538], ["C", 0.3333, 0.0, 0.3538], ["C", 0.1667, 0.1667, 0.3538], ["C", 0.3333, 0.5, 0.3538], ["C", 0.5, 0.8333, 0.3538], ["C", 0.5, 0.3333, 0.3538], ["C", 0.6667, 0.6667, 0.3538], ["C", 0.8333, 0.0, 0.3538], ["C", 0.6667, 0.1667, 0.3538], ["C", 0.8333, 0.5, 0.3538], ["C", 0.0, 0.8333, 0.3538], ["C", 0.0, 0.3333, 0.3538], ["H", 0.1667, 0.6667, 0.3311], ["H", 0.3333, 0.0, 0.3311], ["H", 0.1667, 0.1667, 0.3311], ["H", 0.3333, 0.5, 0.3311], ["H", 0.5, 0.8333, 0.3311], ["H", 0.5, 0.3333, 0.3311], ["H", 0.6667, 0.6667, 0.3311], ["H", 0.8333, 0.0, 0.3311], ["H", 0.6667, 0.1667, 0.3311], ["H", 0.8333, 0.5, 0.3311], ["H", 0.0, 0.8333, 0.3311], ["H", 0.0, 0.3333, 0.3311], ["Si", 0.9975, 0.503, 0.998], ["Si", 0.1656, 0.8375, 1.0], ["Si", 0.9985, 0.0003, 0.0005], ["Si", 0.1677, 0.3367, 0.0004], ["Si", 0.3403, 0.678, 0.998], ["Si", 0.3324, 0.1721, 0.0028], ["Si", 0.5, 0.5025, 0.0009], ["Si", 0.6672, 0.833, 0.0002], ["Si", 0.4982, 0.0105, 0.0006], ["Si", 0.6671, 0.3372, 0.0017], ["Si", 0.8401, 0.6712, 0.9983], ["Si", 0.8287, 0.1632, 0.9983], ["C", 0.1687, 0.6698, 0.0115], ["C", 0.3311, 0.0042, 0.014], ["C", 0.1657, 0.1695, 0.0138], ["C", 0.3341, 0.5068, 0.0129], ["C", 0.5027, 0.8423, 0.0127], ["C", 0.4995, 0.3362, 0.0147], ["C", 0.669, 0.667, 0.0127], ["C", 0.8323, 0.0007, 0.0131], ["C", 0.668, 0.1702, 0.0136], ["C", 0.8335, 0.5029, 0.0132], ["C", 0.0005, 0.8357, 0.0141], ["C", 0.9978, 0.3335, 0.0111], ["Si", 0.167, 0.6668, 0.0525], ["Si", 0.3326, 0.0005, 0.0539], ["Si", 0.1665, 0.1669, 0.0538], ["Si", 0.3333, 0.5019, 0.0531], ["Si", 0.5004, 0.835, 0.0531], ["Si", 0.5, 0.334, 0.0542], ["Si", 0.6676, 0.6666, 0.053], ["Si", 0.8329, 0.0001, 0.0532], ["Si", 0.6674, 0.167, 0.0535], ["Si", 0.8337, 0.501, 0.0531], ["Si", 0.9997, 0.8332, 0.0534], ["Si", 0.9992, 0.3333, 0.0525], ["C", 0.1667, 0.5, 0.0666], ["C", 0.3333, 0.8333, 0.0666], ["C", 0.1667, 1.0, 0.0666], ["C", 0.3333, 0.3333, 0.0666], ["C", 0.5, 0.6667, 0.0666], ["C", 0.5, 0.1667, 0.0666], ["C", 0.6667, 0.5, 0.0666], ["C", 0.8333, 0.8333, 0.0666], ["C", 0.6667, 1.0, 0.0666], ["C", 0.8333, 0.3333, 0.0666], ["C", 0.0, 0.6667, 0.0666], ["C", 0.0, 0.1667, 0.0666], ["Si", 0.1667, 0.5, 0.1067], ["Si", 0.3333, 0.8333, 0.1067], ["Si", 0.1667, 1.0, 0.1067], ["Si", 0.3333, 0.3333, 0.1067], ["Si", 0.5, 0.6667, 0.1067], ["Si", 0.5, 0.1667, 0.1067], ["Si", 0.6667, 0.5, 0.1067], ["Si", 0.8333, 0.8333, 0.1067], ["Si", 0.6667, 1.0, 0.1067], ["Si", 0.8333, 0.3333, 0.1067], ["Si", 0.0, 0.6667, 0.1067], ["Si", 0.0, 0.1667, 0.1067], ["C", 0.1667, 0.6667, 0.12], ["C", 0.3333, 0.0, 0.12], ["C", 0.1667, 0.1667, 0.12], ["C", 0.3333, 0.5, 0.12], ["C", 0.5, 0.8333, 0.12], ["C", 0.5, 0.3333, 0.12], ["C", 0.6667, 0.6667, 0.12], ["C", 0.8333, 0.0, 0.12], ["C", 0.6667, 0.1667, 0.12], ["C", 0.8333, 0.5, 0.12], ["C", 0.0, 0.8333, 0.12], ["C", 0.0, 0.3333, 0.12], ["Si", 0.1667, 0.6667, 0.16], ["Si", 0.3333, 0.0, 0.16], ["Si", 0.1667, 0.1667, 0.16], ["Si", 0.3333, 0.5, 0.16], ["Si", 0.5, 0.8333, 0.16], ["Si", 0.5, 0.3333, 0.16], ["Si", 0.6667, 0.6667, 0.16], ["Si", 0.8333, 0.0, 0.16], ["Si", 0.6667, 0.1667, 0.16], ["Si", 0.8333, 0.5, 0.16], ["Si", 0.0, 0.8333, 0.16], ["Si", 0.0, 0.3333, 0.16], ["C", 1.0, 0.5, 0.1732], ["C", 0.1667, 0.8333, 0.1732], ["C", 0.0, 0.0, 0.1732], ["C", 0.1667, 0.3333, 0.1732], ["C", 0.3333, 0.6667, 0.1732], ["C", 0.3333, 0.1667, 0.1732], ["C", 0.5, 0.5, 0.1732], ["C", 0.6667, 0.8333, 0.1732], ["C", 0.5, 1.0, 0.1732], ["C", 0.6667, 0.3333, 0.1732], ["C", 0.8333, 0.6667, 0.1732], ["C", 0.8333, 0.1667, 0.1732], ["Si", 1.0, 0.5, 0.2133], ["Si", 0.1667, 0.8333, 0.2133], ["Si", 0.0, 0.0, 0.2133], ["Si", 0.1667, 0.3333, 0.2133], ["Si", 0.3333, 0.6667, 0.2133], ["Si", 0.3333, 0.1667, 0.2133], ["Si", 0.5, 0.5, 0.2133], ["Si", 0.6667, 0.8333, 0.2133], ["Si", 0.5, 1.0, 0.2133], ["Si", 0.6667, 0.3333, 0.2133], ["Si", 0.8333, 0.6667, 0.2133], ["Si", 0.8333, 0.1667, 0.2133], ["C", 0.1667, 0.6667, 0.2267], ["C", 0.3333, 0.0, 0.2267], ["C", 0.1667, 0.1667, 0.2267], ["C", 0.3333, 0.5, 0.2267], ["C", 0.5, 0.8333, 0.2267], ["C", 0.5, 0.3333, 0.2267], ["C", 0.6667, 0.6667, 0.2267], ["C", 0.8333, 0.0, 0.2267], ["C", 0.6667, 0.1667, 0.2267], ["C", 0.8333, 0.5, 0.2267], ["C", 0.0, 0.8333, 0.2267], ["C", 0.0, 0.3333, 0.2267], ["H", 0.1667, 0.6667, 0.2494], ["H", 0.3333, 0.0, 0.2494], ["H", 0.1667, 0.1667, 0.2494], ["H", 0.3333, 0.5, 0.2494], ["H", 0.5, 0.8333, 0.2494], ["H", 0.5, 0.3333, 0.2494], ["H", 0.6667, 0.6667, 0.2494], ["H", 0.8333, 0.0, 0.2494], ["H", 0.6667, 0.1667, 0.2494], ["H", 0.8333, 0.5, 0.2494], ["H", 0.0, 0.8333, 0.2494], ["H", 0.0, 0.3333, 0.2494], ["Si", 0.6743, 0.3089, 0.9039], ["Ti", 0.307, 0.9724, 0.7104], ["O", 0.6562, 0.813, 0.9659], ["Ti", 0.8394, 0.7002, 0.6521], ["O", 0.1712, 0.6509, 0.6607], ["O", 0.2662, 0.9061, 0.8037], ["O", 0.6761, 0.427, 0.7078], ["O", 0.9607, 0.4904, 0.8527], ["O", 0.4659, 0.7186, 0.6606], ["O", 0.7435, 0.2012, 0.7193], ["O", 0.6576, 0.1911, 0.6626], ["O", 0.9815, 0.0013, 0.8709], ["O", 0.7853, 0.6067, 0.8493], ["O", 0.917, 0.7315, 0.7214], ["O", 0.7091, 0.5074, 0.7686], ["O", 0.3108, 0.6656, 0.6134], ["Si", 0.7987, 0.4616, 0.8483], ["O", 0.8062, 0.1746, 0.6159], ["O", 0.6666, 0.6958, 0.7372], ["O", 0.7593, 0.0513, 0.8631], ["Si", 0.9933, 0.8912, 0.7031], ["O", 0.2353, 0.9208, 0.7459], ["O", 0.5183, 0.5106, 0.8696], ["O", 0.9848, 0.7618, 0.9144], ["Ti", 0.3037, 0.936, 0.8424], ["O", 0.152, 0.8141, 0.8635], ["O", 0.1711, 0.8557, 0.9657], ["O", 0.4764, 0.9447, 0.8518], ["O", 0.1676, 0.4191, 0.7434], ["O", 0.753, 0.4002, 0.8164], ["Ti", 0.5498, 0.5737, 0.7791], ["O", 0.6521, 0.638, 0.6593], ["Ti", 0.0671, 0.4595, 0.879], ["O", 0.0242, 0.0254, 0.6147], ["O", 0.6166, 0.8694, 0.7062], ["Si", 0.5539, 0.6749, 0.6382], ["O", 0.5891, 0.9449, 0.9305], ["O", 0.009, 0.267, 0.8784], ["O", 0.0007, 0.0001, 0.9664], ["O", 0.3886, 0.1568, 0.6857], ["O", 0.7135, 0.9482, 0.7586], ["Si", 0.2561, 0.1902, 0.6893], ["O", 0.4867, 0.7077, 0.7797], ["O", 0.5105, 0.2137, 0.9186], ["O", 0.3342, 0.3638, 0.9181], ["O", 0.1891, 0.3284, 0.9659], ["Ti", 0.6245, 0.2382, 0.6987], ["O", 0.8069, 0.1419, 0.964], ["Si", 0.5012, 0.189, 0.9521], ["O", 0.2076, 0.6893, 0.7681], ["Ti", 0.4031, 0.526, 0.8941], ["O", 0.2783, 0.0761, 0.8586], ["O", 0.8422, 0.682, 0.6141], ["O", 0.9097, 0.5961, 0.6689], ["O", 0.7503, 0.2185, 0.9146], ["Ti", 0.6289, 0.6258, 0.8402], ["O", 0.3534, 0.201, 0.9645], ["O", 0.2637, 0.5437, 0.8764], ["Si", 0.1662, 0.1713, 0.6271], ["Ti", 0.0873, 0.5315, 0.7486], ["Si", 0.7266, 0.8671, 0.7293], ["O", 0.9826, 0.5061, 0.9643], ["O", 0.8691, 0.6847, 0.9644], ["Ti", 0.6224, 0.0907, 0.7503], ["O", 0.6666, 0.3203, 0.6146], ["O", 0.1627, 0.3121, 0.6141], ["O", 0.6599, 0.2315, 0.7746], ["O", 0.1704, 0.1788, 0.6605], ["O", 0.3742, 0.8532, 0.6975], ["O", 0.0593, 0.5725, 0.7125], ["O", 0.9191, 0.4537, 0.7685], ["O", 0.7174, 0.7548, 0.7987], ["O", 0.6484, 0.8138, 0.6168], ["Si", 0.9059, 0.0933, 0.8809], ["O", 0.1241, 0.8324, 0.691], ["Si", 0.1679, 0.6618, 0.627], ["O", 0.89, 0.9485, 0.719], ["O", 0.023, 0.5216, 0.6141], ["Si", 0.641, 0.848, 0.7887], ["Si", 0.6197, 0.9343, 0.8456], ["O", 0.7505, 0.4674, 0.9183], ["Ti", 0.748, 0.5803, 0.7314], ["O", 0.4791, 0.481, 0.9662], ["Si", 0.2934, 0.8644, 0.7726], ["Si", 0.3352, 0.3501, 0.9512], ["Ti", 0.9269, 0.5833, 0.9331], ["Si", 0.3191, 0.4573, 0.728], ["O", 0.4256, 0.4517, 0.7515], ["O", 0.6854, 0.3335, 0.8701], ["O", 0.501, 0.6762, 0.9184], ["Ti", 0.1213, 0.9563, 0.8809], ["O", 0.8622, 0.0525, 0.9145], ["O", 0.9306, 0.8708, 0.6705], ["O", 0.3744, 0.7083, 0.9636], ["O", 0.5986, 0.7748, 0.851], ["O", 0.523, 0.0325, 0.6154], ["O", 0.6418, 0.3222, 0.9673], ["Si", 0.6638, 0.1782, 0.6291], ["Si", 0.4549, 0.759, 0.6936], ["O", 0.4818, 0.0429, 0.9666], ["O", 0.4914, 0.1105, 0.7267], ["Si", 0.7633, 0.3995, 0.783], ["O", 0.4653, 0.9362, 0.7666], ["O", 0.1487, 0.049, 0.7091], ["Ti", 0.0573, 0.8979, 0.9426], ["O", 0.4849, 0.5345, 0.6163], ["O", 0.1763, 0.0287, 0.9171], ["O", 0.1665, 0.8069, 0.6151], ["O", 0.0292, 0.5255, 0.9105], ["O", 0.3779, 0.6127, 0.7122], ["Si", 0.5254, 0.7835, 0.944], ["O", 0.3099, 0.1708, 0.6147], ["Si", 0.0658, 0.6601, 0.6846], ["O", 0.6551, 0.9662, 0.8114], ["O", 0.295, 0.3404, 0.7037], ["O", 0.5115, 0.494, 0.8129], ["Si", 0.7517, 0.0871, 0.9316]]}, "structure_after_r2scan": {"lattice_angstrom": [[9.228, 5.328, 0.0], [-9.228, 5.328, 0.0], [0.0, 0.0, 47.207]], "sites_fractional": [["Si", 0.0004, 0.4992, 0.5795], ["Si", 0.166, 0.8289, 0.5806], ["Si", 0.0014, 0.0003, 0.5804], ["Si", 0.1647, 0.329, 0.5803], ["Si", 0.3298, 0.6647, 0.5787], ["Si", 0.3309, 0.1657, 0.5801], ["Si", 0.4965, 0.5029, 0.5816], ["Si", 0.6626, 0.8277, 0.5823], ["Si", 0.5014, 0.0019, 0.5807], ["Si", 0.6657, 0.3315, 0.5804], ["Si", 0.8338, 0.6667, 0.5799], ["Si", 0.8287, 0.1657, 0.5812], ["C", 0.165, 0.6654, 0.5654], ["C", 0.3325, 0.9986, 0.5682], ["C", 0.1657, 0.1652, 0.5658], ["C", 0.3302, 0.4977, 0.5671], ["C", 0.4997, 0.833, 0.568], ["C", 0.499, 0.3351, 0.5687], ["C", 0.6654, 0.6652, 0.5675], ["C", 0.8305, 0.9973, 0.5693], ["C", 0.6655, 0.1663, 0.566], ["C", 0.8324, 0.4987, 0.5675], ["C", 0.0011, 0.8335, 0.5675], ["C", 0.9979, 0.3303, 0.5679], ["Si", 0.1663, 0.6666, 0.5264], ["Si", 0.333, 0.9995, 0.5276], ["Si", 0.1664, 0.1664, 0.5267], ["Si", 0.3326, 0.4991, 0.5272], ["Si", 0.5004, 0.8337, 0.5275], ["Si", 0.4998, 0.3341, 0.5278], ["Si", 0.6662, 0.6663, 0.5275], ["Si", 0.8324, 0.9992, 0.528], ["Si", 0.6665, 0.1666, 0.5269], ["Si", 0.833, 0.4995, 0.5273], ["Si", 0.0007, 0.8337, 0.5274], ["Si", 0.9995, 0.3325, 0.5275], ["C", 0.1667, 0.5, 0.514], ["C", 0.3333, 0.8333, 0.514], ["C", 0.1667, 1.0, 0.514], ["C", 0.3333, 0.3333, 0.514], ["C", 0.5, 0.6667, 0.514], ["C", 0.5, 0.1667, 0.514], ["C", 0.6667, 0.5, 0.514], ["C", 0.8333, 0.8333, 0.514], ["C", 0.6667, 1.0, 0.514], ["C", 0.8333, 0.3333, 0.514], ["C", 0.0, 0.6667, 0.514], ["C", 0.0, 0.1667, 0.514], ["Si", 0.1667, 0.5, 0.4738], ["Si", 0.3333, 0.8333, 0.4738], ["Si", 0.1667, 1.0, 0.4738], ["Si", 0.3333, 0.3333, 0.4738], ["Si", 0.5, 0.6667, 0.4738], ["Si", 0.5, 0.1667, 0.4738], ["Si", 0.6667, 0.5, 0.4738], ["Si", 0.8333, 0.8333, 0.4738], ["Si", 0.6667, 1.0, 0.4738], ["Si", 0.8333, 0.3333, 0.4738], ["Si", 0.0, 0.6667, 0.4738], ["Si", 0.0, 0.1667, 0.4738], ["C", 0.1667, 0.6667, 0.4605], ["C", 0.3333, 0.0, 0.4605], ["C", 0.1667, 0.1667, 0.4605], ["C", 0.3333, 0.5, 0.4605], ["C", 0.5, 0.8333, 0.4605], ["C", 0.5, 0.3333, 0.4605], ["C", 0.6667, 0.6667, 0.4605], ["C", 0.8333, 0.0, 0.4605], ["C", 0.6667, 0.1667, 0.4605], ["C", 0.8333, 0.5, 0.4605], ["C", 0.0, 0.8333, 0.4605], ["C", 0.0, 0.3333, 0.4605], ["Si", 0.1667, 0.6667, 0.4205], ["Si", 0.3333, 0.0, 0.4205], ["Si", 0.1667, 0.1667, 0.4205], ["Si", 0.3333, 0.5, 0.4205], ["Si", 0.5, 0.8333, 0.4205], ["Si", 0.5, 0.3333, 0.4205], ["Si", 0.6667, 0.6667, 0.4205], ["Si", 0.8333, 0.0, 0.4205], ["Si", 0.6667, 0.1667, 0.4205], ["Si", 0.8333, 0.5, 0.4205], ["Si", 0.0, 0.8333, 0.4205], ["Si", 0.0, 0.3333, 0.4205], ["C", 1.0, 0.5, 0.4073], ["C", 0.1667, 0.8333, 0.4073], ["C", 0.0, 0.0, 0.4073], ["C", 0.1667, 0.3333, 0.4073], ["C", 0.3333, 0.6667, 0.4073], ["C", 0.3333, 0.1667, 0.4073], ["C", 0.5, 0.5, 0.4073], ["C", 0.6667, 0.8333, 0.4073], ["C", 0.5, 1.0, 0.4073], ["C", 0.6667, 0.3333, 0.4073], ["C", 0.8333, 0.6667, 0.4073], ["C", 0.8333, 0.1667, 0.4073], ["Si", 1.0, 0.5, 0.3672], ["Si", 0.1667, 0.8333, 0.3672], ["Si", 0.0, 0.0, 0.3672], ["Si", 0.1667, 0.3333, 0.3672], ["Si", 0.3333, 0.6667, 0.3672], ["Si", 0.3333, 0.1667, 0.3672], ["Si", 0.5, 0.5, 0.3672], ["Si", 0.6667, 0.8333, 0.3672], ["Si", 0.5, 1.0, 0.3672], ["Si", 0.6667, 0.3333, 0.3672], ["Si", 0.8333, 0.6667, 0.3672], ["Si", 0.8333, 0.1667, 0.3672], ["C", 0.1667, 0.6667, 0.3538], ["C", 0.3333, 0.0, 0.3538], ["C", 0.1667, 0.1667, 0.3538], ["C", 0.3333, 0.5, 0.3538], ["C", 0.5, 0.8333, 0.3538], ["C", 0.5, 0.3333, 0.3538], ["C", 0.6667, 0.6667, 0.3538], ["C", 0.8333, 0.0, 0.3538], ["C", 0.6667, 0.1667, 0.3538], ["C", 0.8333, 0.5, 0.3538], ["C", 0.0, 0.8333, 0.3538], ["C", 0.0, 0.3333, 0.3538], ["H", 0.1667, 0.6667, 0.3311], ["H", 0.3333, 0.0, 0.3311], ["H", 0.1667, 0.1667, 0.3311], ["H", 0.3333, 0.5, 0.3311], ["H", 0.5, 0.8333, 0.3311], ["H", 0.5, 0.3333, 0.3311], ["H", 0.6667, 0.6667, 0.3311], ["H", 0.8333, 0.0, 0.3311], ["H", 0.6667, 0.1667, 0.3311], ["H", 0.8333, 0.5, 0.3311], ["H", 0.0, 0.8333, 0.3311], ["H", 0.0, 0.3333, 0.3311], ["Si", 0.9986, 0.5002, 0.9985], ["Si", 0.1671, 0.8354, 0.0005], ["Si", 0.0, 0.9983, 0.0004], ["Si", 0.1686, 0.3346, 0.0003], ["Si", 0.3404, 0.6748, 0.9983], ["Si", 0.3336, 0.1697, 0.0028], ["Si", 0.5004, 0.5002, 0.001], ["Si", 0.6675, 0.8302, 0.0003], ["Si", 0.4992, 0.0077, 0.0008], ["Si", 0.6673, 0.3347, 0.0015], ["Si", 0.8418, 0.6695, 0.9979], ["Si", 0.829, 0.1601, 0.9984], ["C", 0.1693, 0.6675, 0.0117], ["C", 0.3322, 0.0023, 0.0142], ["C", 0.1667, 0.1677, 0.0137], ["C", 0.3345, 0.5047, 0.013], ["C", 0.5032, 0.84, 0.0127], ["C", 0.5003, 0.3345, 0.0147], ["C", 0.67, 0.665, 0.0125], ["C", 0.8332, 0.9983, 0.013], ["C", 0.669, 0.1684, 0.0136], ["C", 0.834, 0.5009, 0.013], ["C", 0.0015, 0.834, 0.0141], ["C", 0.9985, 0.3309, 0.0112], ["Si", 0.1671, 0.6664, 0.0525], ["Si", 0.3327, 0.0003, 0.0539], ["Si", 0.1666, 0.1664, 0.0537], ["Si", 0.3333, 0.5014, 0.0531], ["Si", 0.5005, 0.8348, 0.053], ["Si", 0.5001, 0.3337, 0.0541], ["Si", 0.6679, 0.6661, 0.0529], ["Si", 0.833, 0.9995, 0.0531], ["Si", 0.6676, 0.1667, 0.0534], ["Si", 0.8335, 0.5006, 0.053], ["Si", 0.9997, 0.8329, 0.0534], ["Si", 0.9993, 0.3326, 0.0524], ["C", 0.1667, 0.5, 0.0666], ["C", 0.3333, 0.8333, 0.0666], ["C", 0.1667, 1.0, 0.0666], ["C", 0.3333, 0.3333, 0.0666], ["C", 0.5, 0.6667, 0.0666], ["C", 0.5, 0.1667, 0.0666], ["C", 0.6667, 0.5, 0.0666], ["C", 0.8333, 0.8333, 0.0666], ["C", 0.6667, 1.0, 0.0666], ["C", 0.8333, 0.3333, 0.0666], ["C", 0.0, 0.6667, 0.0666], ["C", 0.0, 0.1667, 0.0666], ["Si", 0.1667, 0.5, 0.1067], ["Si", 0.3333, 0.8333, 0.1067], ["Si", 0.1667, 1.0, 0.1067], ["Si", 0.3333, 0.3333, 0.1067], ["Si", 0.5, 0.6667, 0.1067], ["Si", 0.5, 0.1667, 0.1067], ["Si", 0.6667, 0.5, 0.1067], ["Si", 0.8333, 0.8333, 0.1067], ["Si", 0.6667, 1.0, 0.1067], ["Si", 0.8333, 0.3333, 0.1067], ["Si", 0.0, 0.6667, 0.1067], ["Si", 0.0, 0.1667, 0.1067], ["C", 0.1667, 0.6667, 0.12], ["C", 0.3333, 0.0, 0.12], ["C", 0.1667, 0.1667, 0.12], ["C", 0.3333, 0.5, 0.12], ["C", 0.5, 0.8333, 0.12], ["C", 0.5, 0.3333, 0.12], ["C", 0.6667, 0.6667, 0.12], ["C", 0.8333, 0.0, 0.12], ["C", 0.6667, 0.1667, 0.12], ["C", 0.8333, 0.5, 0.12], ["C", 0.0, 0.8333, 0.12], ["C", 0.0, 0.3333, 0.12], ["Si", 0.1667, 0.6667, 0.16], ["Si", 0.3333, 0.0, 0.16], ["Si", 0.1667, 0.1667, 0.16], ["Si", 0.3333, 0.5, 0.16], ["Si", 0.5, 0.8333, 0.16], ["Si", 0.5, 0.3333, 0.16], ["Si", 0.6667, 0.6667, 0.16], ["Si", 0.8333, 0.0, 0.16], ["Si", 0.6667, 0.1667, 0.16], ["Si", 0.8333, 0.5, 0.16], ["Si", 0.0, 0.8333, 0.16], ["Si", 0.0, 0.3333, 0.16], ["C", 1.0, 0.5, 0.1732], ["C", 0.1667, 0.8333, 0.1732], ["C", 0.0, 0.0, 0.1732], ["C", 0.1667, 0.3333, 0.1732], ["C", 0.3333, 0.6667, 0.1732], ["C", 0.3333, 0.1667, 0.1732], ["C", 0.5, 0.5, 0.1732], ["C", 0.6667, 0.8333, 0.1732], ["C", 0.5, 1.0, 0.1732], ["C", 0.6667, 0.3333, 0.1732], ["C", 0.8333, 0.6667, 0.1732], ["C", 0.8333, 0.1667, 0.1732], ["Si", 1.0, 0.5, 0.2133], ["Si", 0.1667, 0.8333, 0.2133], ["Si", 0.0, 0.0, 0.2133], ["Si", 0.1667, 0.3333, 0.2133], ["Si", 0.3333, 0.6667, 0.2133], ["Si", 0.3333, 0.1667, 0.2133], ["Si", 0.5, 0.5, 0.2133], ["Si", 0.6667, 0.8333, 0.2133], ["Si", 0.5, 1.0, 0.2133], ["Si", 0.6667, 0.3333, 0.2133], ["Si", 0.8333, 0.6667, 0.2133], ["Si", 0.8333, 0.1667, 0.2133], ["C", 0.1667, 0.6667, 0.2267], ["C", 0.3333, 0.0, 0.2267], ["C", 0.1667, 0.1667, 0.2267], ["C", 0.3333, 0.5, 0.2267], ["C", 0.5, 0.8333, 0.2267], ["C", 0.5, 0.3333, 0.2267], ["C", 0.6667, 0.6667, 0.2267], ["C", 0.8333, 0.0, 0.2267], ["C", 0.6667, 0.1667, 0.2267], ["C", 0.8333, 0.5, 0.2267], ["C", 0.0, 0.8333, 0.2267], ["C", 0.0, 0.3333, 0.2267], ["H", 0.1667, 0.6667, 0.2494], ["H", 0.3333, 0.0, 0.2494], ["H", 0.1667, 0.1667, 0.2494], ["H", 0.3333, 0.5, 0.2494], ["H", 0.5, 0.8333, 0.2494], ["H", 0.5, 0.3333, 0.2494], ["H", 0.6667, 0.6667, 0.2494], ["H", 0.8333, 0.0, 0.2494], ["H", 0.6667, 0.1667, 0.2494], ["H", 0.8333, 0.5, 0.2494], ["H", 0.0, 0.8333, 0.2494], ["H", 0.0, 0.3333, 0.2494], ["Si", 0.679, 0.2911, 0.9034], ["Ti", 0.3046, 0.9386, 0.7124], ["O", 0.655, 0.806, 0.9661], ["Ti", 0.8383, 0.6779, 0.6521], ["O", 0.1718, 0.6371, 0.6601], ["O", 0.2621, 0.857, 0.8053], ["O", 0.6725, 0.3925, 0.7089], ["O", 0.9673, 0.4553, 0.8538], ["O", 0.4622, 0.6953, 0.6613], ["O", 0.7344, 0.1593, 0.7191], ["O", 0.6579, 0.1754, 0.6625], ["O", 0.9763, 0.9612, 0.8735], ["O", 0.7979, 0.5785, 0.8485], ["O", 0.916, 0.6982, 0.7226], ["O", 0.7079, 0.4721, 0.7699], ["O", 0.3124, 0.6609, 0.6133], ["Si", 0.808, 0.4315, 0.8479], ["O", 0.8061, 0.1684, 0.6157], ["O", 0.6661, 0.6601, 0.7387], ["O", 0.7627, 0.0209, 0.8642], ["Si", 0.994, 0.8598, 0.7042], ["O", 0.2321, 0.8879, 0.7479], ["O", 0.5341, 0.4846, 0.8723], ["O", 0.9946, 0.7433, 0.9141], ["Ti", 0.3013, 0.8934, 0.8441], ["O", 0.1555, 0.773, 0.8662], ["O", 0.1743, 0.8511, 0.9661], ["O", 0.4777, 0.9087, 0.8539], ["O", 0.165, 0.3789, 0.7424], ["O", 0.7698, 0.3689, 0.8161], ["Ti", 0.5511, 0.5396, 0.7812], ["O", 0.653, 0.6242, 0.6593], ["Ti", 0.074, 0.426, 0.88], ["O", 0.0249, 0.0193, 0.615], ["O", 0.6176, 0.834, 0.7072], ["Si", 0.5553, 0.6625, 0.6381], ["O", 0.5862, 0.9343, 0.9305], ["O", 0.0162, 0.2334, 0.8803], ["O", 0.0051, 0.9945, 0.9662], ["O", 0.386, 0.1174, 0.6859], ["O", 0.7111, 0.9114, 0.7597], ["Si", 0.2586, 0.1585, 0.6895], ["O", 0.4865, 0.6726, 0.7822], ["O", 0.5162, 0.2021, 0.9183], ["O", 0.3372, 0.3546, 0.9182], ["O", 0.191, 0.3267, 0.9658], ["Ti", 0.6176, 0.2045, 0.6992], ["O", 0.8054, 0.1328, 0.9642], ["Si", 0.5027, 0.1835, 0.952], ["O", 0.2072, 0.6504, 0.7668], ["Ti", 0.4155, 0.5143, 0.8939], ["O", 0.2726, 0.0331, 0.8592], ["O", 0.8428, 0.6748, 0.6141], ["O", 0.9045, 0.569, 0.6692], ["O", 0.7564, 0.2023, 0.914], ["Ti", 0.637, 0.5948, 0.8419], ["O", 0.3555, 0.1979, 0.9641], ["O", 0.2703, 0.5154, 0.8749], ["Si", 0.168, 0.1631, 0.6275], ["Ti", 0.087, 0.494, 0.747], ["Si", 0.726, 0.8313, 0.7306], ["O", 0.9867, 0.4995, 0.9647], ["O", 0.8756, 0.6832, 0.9639], ["Ti", 0.6173, 0.0557, 0.7505], ["O", 0.6662, 0.3136, 0.615], ["O", 0.1639, 0.3048, 0.615], ["O", 0.6584, 0.196, 0.7753], ["O", 0.1759, 0.1609, 0.6612], ["O", 0.3736, 0.8199, 0.7006], ["O", 0.0584, 0.5358, 0.7111], ["O", 0.9157, 0.4172, 0.766], ["O", 0.7199, 0.7213, 0.7994], ["O", 0.6458, 0.8041, 0.6172], ["Si", 0.9066, 0.0599, 0.8827], ["O", 0.1216, 0.8003, 0.6929], ["Si", 0.1691, 0.6555, 0.6266], ["O", 0.8901, 0.9142, 0.7208], ["O", 0.0236, 0.5162, 0.6139], ["Si", 0.642, 0.8143, 0.79], ["Si", 0.6221, 0.9013, 0.8472], ["O", 0.7596, 0.4515, 0.917], ["Ti", 0.749, 0.546, 0.7325], ["O", 0.4788, 0.4777, 0.9664], ["Si", 0.2903, 0.8246, 0.7734], ["Si", 0.3366, 0.346, 0.9514], ["Ti", 0.9371, 0.5649, 0.9318], ["Si", 0.3221, 0.4231, 0.7289], ["O", 0.424, 0.4206, 0.7538], ["O", 0.6884, 0.308, 0.8694], ["O", 0.5007, 0.6645, 0.9189], ["Ti", 0.1185, 0.9166, 0.8828], ["O", 0.8586, 0.0262, 0.9163], ["O", 0.9342, 0.8446, 0.6715], ["O", 0.3734, 0.7013, 0.9637], ["O", 0.6026, 0.7422, 0.8529], ["O", 0.522, 0.0258, 0.6152], ["O", 0.6416, 0.3181, 0.967], ["Si", 0.6632, 0.17, 0.6288], ["Si", 0.4545, 0.7271, 0.6948], ["O", 0.483, 0.0386, 0.9667], ["O", 0.4864, 0.0828, 0.7286], ["Si", 0.7653, 0.3645, 0.7827], ["O", 0.4625, 0.8986, 0.7672], ["O", 0.149, 0.0196, 0.7096], ["Ti", 0.0522, 0.8806, 0.9438], ["O", 0.4862, 0.5244, 0.6161], ["O", 0.176, 0.0059, 0.9175], ["O", 0.1673, 0.8013, 0.6153], ["O", 0.0384, 0.4999, 0.911], ["O", 0.3805, 0.5783, 0.7129], ["Si", 0.5232, 0.7734, 0.9442], ["O", 0.3115, 0.1651, 0.6146], ["Si", 0.0611, 0.6297, 0.6844], ["O", 0.6568, 0.9316, 0.813], ["O", 0.3112, 0.3089, 0.7052], ["O", 0.5184, 0.4604, 0.8154], ["Si", 0.7521, 0.0712, 0.9321]]}, "definitions": "The barrier for holes is the channel's valence edge less the insulator's, and that for electrons is the insulator's conduction edge less the channel's. By our own rule, the glass's valence edge passes over one filled level for every 20 anions, which in oxides usually puts it 0.2 to 0.7 eV under the highest, and with nitrogen can put it further. Its conduction edge passes over up to as many empty levels that are spread over fewer than ten atoms.", "run_times": ["r²SCAN and HSE06 on the channel's crystal (8 atoms): 8 s on 16 vCPUs (Intel Xeon).", "melt, quench and vibrations of the glass with PET-MAD, 6 runs (111 atoms): 844 to 1,694 s each on 4 vCPUs (AMD EPYC, Intel Xeon).", "r²SCAN relaxation of the glass in the DFT code, 6 runs (111 atoms): 128 to 650 s each on 16 vCPUs (AMD EPYC).", "levels of the glass in the DFT code, once with HSE06 and twice with dielectric-dependent PBE0, 6 runs (111 atoms): 292 to 588 s each on 16 vCPUs (AMD EPYC, Intel Xeon).", "melt and quench of the insulator on the channel with PET-MAD, 10 runs (285 atoms): 704 to 1,877 s each on 16 vCPUs (AMD EPYC, Intel Xeon).", "r²SCAN relaxation of the stack in the DFT code, 10 runs (381 atoms): 208 to 591 s each on 16 vCPUs (AMD EPYC, Intel Xeon)."]}